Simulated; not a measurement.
{"formula": "MgTiO3", "space_group": "R3c", "property": "Seebeck coefficient against doping and temperature", "of": {"carriers": "holes"}, "method": {"name": "Boltzmann equation at a constant relaxation time, on r²SCAN's bands with spin–orbit coupling", "program": "The DFT code and BoltzTraP2 26.3.1"}, "notes": ["BoltzTraP2 interpolated the bands from 207 k-points that symmetry leaves distinct, and misses further points near the edges by about 1 meV.", "Each mass is that of one parabolic band with as many holes and the same conductivity or Seebeck coefficient.", "The values without an axis are for grains of all orientations side by side.", "While one sign of carrier conducts, the coefficient depends on how the relaxation time changes with energy, and not on its length. The second set of values has scattering in proportion to the density of states, which in doped crystals missed measurements by more, nearly always falling short, and sometimes had the wrong sign.", "Doping only moves the Fermi level in the static crystal's bands, which is crude at 10²¹ per cm³. Phonon drag and polarons are left out, and whether the crystal can be so doped or so heated isn't calculated.", "The remaining notes are on the crystal's structure and ground state.", "In a wide-gap oxide of Ti, V, Nb, Ta, Mo or W, the gap in r²SCAN is typically 0 to 15% below the measured edge of absorption, by our tests."], "caution": "Some of these results are doubtful; see the notes after them.", "values": {"net_doping_per_cm3": [1e+18, 1e+19, 1e+20, 1e+21], "seebeck_coefficient_microvolt_per_K": {"300 K": [691, 493, 298, 128], "600 K": [809, 611, 414, 227], "900 K": [873, 674, 476, 283]}, "seebeck_coefficient_with_scattering_by_density_of_states_microvolt_per_K": {"300 K": [631, 433, 240, 67], "600 K": [729, 531, 333, 143], "900 K": [794, 596, 398, 203]}, "seebeck_coefficient_by_axis_microvolt_per_K": {"a": {"300 K": [684, 486, 290, 117], "600 K": [793, 595, 398, 211], "900 K": [856, 657, 459, 266]}, "c": {"300 K": [736, 538, 343, 178], "600 K": [867, 669, 471, 280], "900 K": [918, 720, 522, 326]}}, "conductivity_over_relaxation_time_1e18_per_ohm_m_s": {"300 K": [0.012, 0.12, 1.1, 10], "600 K": [0.0074, 0.074, 0.73, 6.7], "900 K": [0.005, 0.05, 0.49, 4.7]}, "conductivity_over_relaxation_time_by_axis_1e18_per_ohm_m_s": {"a": {"300 K": [0.015, 0.15, 1.5, 13], "600 K": [0.0088, 0.088, 0.87, 7.6], "900 K": [0.0054, 0.054, 0.54, 5.0]}, "c": {"300 K": [0.0047, 0.047, 0.48, 5.3], "600 K": [0.0047, 0.047, 0.47, 4.7], "900 K": [0.004, 0.04, 0.4, 4.0]}}, "fermi_level_below_the_valence_band_top_eV": {"300 K": [-0.14, -0.08, -0.02, 0.06], "600 K": [-0.36, -0.24, -0.12, 0.01], "900 K": [-0.61, -0.44, -0.26, -0.07]}, "conductivity_mass_in_electron_masses": {"300 K": [2.4, 2.4, 2.5, 2.8], "600 K": [3.8, 3.8, 3.8, 4.2], "900 K": [5.7, 5.7, 5.7, 6.0]}, "seebeck_mass_in_electron_masses": {"300 K": [4.6, 4.6, 4.6, 4.9], "600 K": [5.8, 5.8, 5.8, 6.0], "900 K": [6.3, 6.3, 6.3, 6.4]}, "highest_power_factor_over_relaxation_time_1e10_W_per_m_K2_s": {"300 K": 17, "600 K": 34, "900 K": 37}, "doping_at_that_power_factor_per_cm3": {"300 K": 1e+21, "600 K": 1e+21, "900 K": 1e+21}, "seebeck_coefficient_at_that_power_factor_microvolt_per_K": {"300 K": 128, "600 K": 227, "900 K": 283}, "gap_of_these_bands_eV": 3.87}, "structure": {"cell": {"a": 5.069, "c": 13.74}, "sites": [["Mg", "6a", 0, 0, 0], ["Ti", "6a", 0, 0, 0.2141], ["O", "18b", 0.0426, 0.3465, 0.2735]], "relaxed_in": "r²SCAN", "starting_structure": "a calculated one from the Materials Cloud three-dimensional crystals database, as copied in the data set Massive Atomic Diversity"}, "ground_state": {"method": "r²SCAN", "program": "dft", "energy_above_hull_meV_per_atom": 21, "magnetic_order": "none"}, "notes_on_the_results": {"notes": ["The bands have a gap of 3.87 eV, against a gap of 3.89 eV without spin–orbit coupling.", "Within 0.3 eV of their top, the valence bands have maxima at Γ (one valley), at Γ (one valley, 0.01 eV lower) and at the zone-boundary point k = (0.5, 0, 0.5) (3 valleys, 0.19 eV lower). Here k is in the reciprocal axes of the conventional cell. Valleys with a barrier of under 15 meV between them count as one.", "The highest power factor is sought among the dopings of 10¹⁷ to 10²¹ per cm³ that give the coefficient the carriers' own sign, and leave the Fermi level within 0.5 eV of the gap. At 300, 600 and 900 K it is still rising at one of those limits.", "The remaining notes are on the crystal's structure and ground state.", "The crystal lies 21 meV per atom above another structure of this formula, a measured one (COD 9003758) in space group R-3."], "on_the_method": {"known_error": "In our only tests with gaps over 1 eV in r²SCAN, on three oxides and TiCoSb, whose gaps reach 2.2 eV, it fell short of all 14 measured coefficients, typically by a third."}}, "run_times": {"this_property": ["r²SCAN+SOC single point with band energies, 2 runs (10 atoms, 108 k-points): 10 s (bands at 49 k-points) and 20 s (bands at 180 k-points) on 16 vCPUs (AMD EPYC).", "r²SCAN+SOC single point with band energies (10 atoms, 108 k-points, bands at 18 k-points): 17 s on 4 vCPUs (AMD EPYC).", "BoltzTraP2, band interpolation and Boltzmann transport (10 atoms, 28 bands, 207 irreducible k-points): 19 s on 4 vCPUs (AMD EPYC).", "BoltzTraP2, band interpolation and search for valleys (10 atoms, 28 bands, 207 irreducible k-points): 5 s on 4 vCPUs (AMD EPYC).", "Together these used 11 vCPU-minutes."]}}